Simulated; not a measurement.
{"formula": "Sc2Zr8O19", "space_group": "P-4m2", "property": "effective masses", "method": {"name": "r²SCAN without spin–orbit coupling or phonons, as the bare bands' conductivity masses, averaged over each edge's carriers at 300 K", "program": "The DFT code and BoltzTraP2 26.3.1", "known_error": "We have no test on bands as narrow as its holes', whose masses depend strongly on the functional, and whose real carriers often hop as small polarons, while in our tests the electrons' masses of 12 semiconductors were 8% off HSE06's."}, "notes": ["A carrier's mass is the harmonic mean over directions.", "The distance to the next band is the least at one k-point, among the states within 0.1 eV of the edge.", "Values are capped at 50 mₑ. A heavier mass is only rough, and the interpolation's noise can make it far too light.", "Coordinates of k are in the reciprocal axes of the conventional cell.", "The remaining notes are on the crystal's structure and ground state.", "The gap in r²SCAN is typically 20 to 30% too narrow, by our tests."], "caution": "Some of these results are doubtful; see the notes after them.", "values": {"electron_mass_mₑ": 1.1, "electron_masses_by_direction_mₑ": {"in the ab plane": 0.7, "along c": "over 50"}, "electron_density_of_states_mass_mₑ": 1.1, "effective_density_of_conduction_states_at_300_K_per_cm3": 2.9e+19, "conduction_bottom_at": "A", "distance_to_the_next_conduction_band_eV": 1.35, "hole_mass_mₑ": 6.5, "hole_masses_by_direction_mₑ": {"in the ab plane": 7.1, "along c": 5.5}, "hole_density_of_states_mass_mₑ": 6.8, "effective_density_of_valence_states_at_300_K_per_cm3": 4.4e+20, "valence_top_at": "near k = (0.11, 0, 0)", "distance_to_the_next_valence_band_eV": 0.46}, "structure": {"cell": {"a": 3.597, "c": 25.477}, "sites": [["Sc", "2g", 0, 0.5, 0.4479], ["Zr", "2g", 0, 0.5, 0.05], ["Zr", "2g", 0, 0.5, 0.2519], ["Zr", "2g", 0, 0.5, 0.6458], ["Zr", "2g", 0, 0.5, 0.8495], ["O", "1a", 0, 0, 0], ["O", "1b", 0.5, 0.5, 0], ["O", "1c", 0.5, 0.5, 0.5], ["O", "2e", 0, 0, 0.1048], ["O", "2e", 0, 0, 0.2091], ["O", "2e", 0, 0, 0.313], ["O", "2e", 0, 0, 0.4172], ["O", "2f", 0.5, 0.5, 0.0962], ["O", "2f", 0.5, 0.5, 0.1939], ["O", "2f", 0.5, 0.5, 0.2934], ["O", "2f", 0.5, 0.5, 0.3942]], "relaxed_in": "r²SCAN", "starting_structure": "a calculated one from the Alexandria database"}, "ground_state": {"method": "r²SCAN", "program": "dft", "energy_above_hull_meV_per_atom": 77, "magnetic_order": "none"}, "notes_on_the_results": {"notes": ["Electrons, whose edge lies at A: 0.70 mₑ in the ab plane and over 100000 along c, with a harmonic mean of 1.05. Their density-of-states mass, with all bands and valleys, is 1.11 mₑ. At the edge's own wavevector, the next band lies 1.45 eV higher. Among the states within 0.1 eV of the edge, that vertical distance falls to about 1.35 eV.", "HSE06 puts the conduction bottom at M, so the electrons' masses may differ from these."]}, "run_times": {"this_property": ["r²SCAN single point with band energies, 5 runs (29 atoms, 49 k-points): from 14 s (bands at 30 k-points) to 85 s (bands at 320 k-points) on 16 vCPUs (AMD EPYC), summing to 4.0 min.", "r²SCAN single point with band energies (29 atoms, 49 k-points, bands at 2 k-points): 14 s on 4 vCPUs (AMD EPYC).", "BoltzTraP2, band interpolation and Boltzmann transport (29 atoms, 5 bands, 162 irreducible k-points): 4 s on 4 vCPUs (Intel Xeon).", "Together these used 65 vCPU-minutes."]}}